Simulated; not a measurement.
{"formula": "NbI5", "space_group": "P-1", "property": "the gap in a hybrid made for molecules, with unscreened exchange at long range", "method": {"name": "a long-range corrected hybrid, starting from the crystal as relaxed in r²SCAN+rVV10", "program": "dft", "settings": {"hybrid": "LC-wPBE"}, "run_in": "LC-ωPBE", "as_run": ["The DFT code calculated the crystal as relaxed in r²SCAN+rVV10, with no atom moved, in LC-ωPBE, which has no exact exchange at short range and 100% at long range, on PBE."], "in_general": "CAM-B3LYP (Yanai et al., 2004) and LC-ωPBE (Vydrov and Scuseria, 2006) lack a crystal's screening. Spin–orbit coupling and zero-point motion are left out. Allowing for those, in our tests CAM-B3LYP's gaps were 1 to 3 eV too wide in semiconductors and main-group oxides, and LC-ωPBE's 4 to 5, reaching 5 and 7 with partly filled d shells. CAM-B3LYP was within about 1 eV in alkali halides and alkaline-earth fluorides. The DFT code gives the levels and the moments. Our own scripts find the band edges, taking levels between the k-mesh's points from a like hybrid of shorter range.", "caveats": ["Spin–orbit coupling, which is left out, may narrow this gap. In our tests on 207 iodides, pooled over methods from PBE and r²SCAN to hybrids and G₀W₀, it took 0.2 eV off the gap in the median, and up to 0.5."]}, "notes": ["The DFT code calculated the crystal as relaxed in r²SCAN+rVV10, with no atom moved, in LC-ωPBE, which has no exact exchange at short range and 100% at long range, on PBE."], "values": {"band_gap_by_LC-ωPBE_in_eV": 5.57}, "structure": {"cell": {"a": 7.031, "b": 7.623, "c": 10.353, "alpha": 108.98, "beta": 90.95, "gamma": 116.28}, "sites": [["Nb", "2i", 0.1069, 0.2231, 0.2236], ["I", "2i", 0.0759, 0.8129, 0.558], ["I", "2i", 0.1272, 0.6113, 0.85], ["I", "2i", 0.2479, 0.1897, 0.9542], ["I", "2i", 0.3167, 0.0052, 0.2507], ["I", "2i", 0.4606, 0.592, 0.3369]], "relaxed_in": "r²SCAN+rVV10", "starting_structure": "a measured one from the Crystallography Open Database"}, "notes_on_the_results": {"notes": ["Band gap (LC-ωPBE): 5.57 eV, indirect, from Γ to a point near k = (0.33, 0.14, −0.34). The least direct gap is 5.72 eV, at Γ. Spin–orbit coupling, which is left out, may narrow this gap. In our tests on 207 iodides, pooled over methods from PBE and r²SCAN to hybrids and G₀W₀, it took 0.2 eV off the gap in the median, and up to 0.5. r²SCAN+rVV10's own gap is 0.87 eV, and its least direct gap is 0.98 eV. Here k is in the reciprocal axes of the conventional cell."]}, "run_times": {"this_calculation": ["LC-ωPBE single point (12 atoms, 40 k-points): 4.9 min on 32 vCPUs (Intel Xeon).", "The DFT code, double-range-separated hybrid single point with band energies (12 atoms, 40 k-points, bands at 8 k-points): 6.8 min on 32 vCPUs (Intel Xeon).", "Together these used 6.2 vCPU-hours."]}}